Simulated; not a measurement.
{"formula": "NaBrO3", "space_group": "P2_13", "property": "relaxed structure and ground state", "method": {"name": "SCAN", "program": "VASP 6.6.1", "in_general": "The crystal is relaxed with density functional theory in VASP, a plane-wave PAW code, using SCAN, a meta-GGA functional, with spin. DFT starts from a learned potential's guess (PET-MAD or PET-OMat) where that lies near the starting structure, and from the starting structure too where the guess goes far. A few collinear magnetic orders are tried wherever a moment survives, and the relaxation keeps the starting symmetry unless such an order lowers it. All this is at 0 K, for perfectly ordered crystals, without zero-point energy, spin–orbit coupling, a Hubbard U or long-range dispersion forces. VASP gives the energies, forces and stresses, and our own optimiser moves the atoms and the cell, with the stress corrected for the finite cutoff."}, "structure": {"cell": {"a": 6.623}, "sites": [["Na", "4a", 0.0775, 0.0775, 0.0775], ["Br", "4a", 0.403, 0.403, 0.403], ["O", "12b", 0.0054, 0.2166, 0.4011]], "relaxed_in": "SCAN", "starting_structure": "a measured one from the Crystallography Open Database", "before_relaxation": {"space_group": "P2_13", "cell": {"a": 6.707}, "sites": [["Na", "4a", 0.0775, 0.0775, 0.0775], ["Br", "4a", 0.4067, 0.4067, 0.4067], ["O", "12b", 0.0085, 0.2118, 0.4036]]}}, "values": {"volume_Å3_per_atom": 14.52, "density_g_per_cm3": 3.45, "formation_energy_eV_per_atom": -0.663, "band_gap_eV": 5.12, "least_direct_gap_eV": 5.12, "magnetic_order": "none"}, "measured": ["Measured at an unlisted temperature: a = 6.707 Å (Abrahams and Bernstein, Acta Crystallographica B 33, 3601, 1977; COD 2106225). The relaxed volume is 3.7% smaller. In the measured cell, the relaxed fractional coordinates put every atom within 0.05 Å of its measured place."], "notes_on_the_results": {"notes": ["Relaxed NaBrO₃: space group P2_13, 20 atoms in the primitive cell, 14.52 Å³ per atom, 3.45 g/cm³", "Neighbours: Na has 6 O (3 at 2.38 and 3 at 2.46 Å) [NaO₆ octahedron, angles 81 to 106°]. Br has 3 O at 1.66 Å [BrO₃ trigonal pyramid]. O has 1 Br at 1.66 Å and 2 Na at 2.38 and 2.46 Å.", "Formation energy: −0.663 eV per atom, from bcc Na (space group Im-3m), solid Br₂ (space group Cmce) and O₂ molecules.", "Magnetism: no moments survive from a start with parallel spins.", "Band gap (SCAN): 5.12 eV, direct, at a point near k = (0.4, 0, 0). The valence bands are as high at a point near k = (0.4, 0, 0.2), to within 0.01 eV. Here k is in the reciprocal axes of the conventional cell."]}, "run_times": {"this_calculation": ["VASP, SCAN single point, 2 runs (20 atoms): 2.8 min (5×5×5 k-mesh) and 3.4 min (3×3×3 k-mesh, spin-polarised, light settings) on 4 vCPUs (AMD EPYC).", "The learned potential PET-OMat, finite-difference Hessian to precondition DFT's relaxation (20 atoms): 8 s on 4 vCPUs (AMD EPYC).", "VASP, SCAN relaxation (20 atoms, 3×3×3 k-mesh, 3 steps): 3.6 min on 16 vCPUs (AMD EPYC).", "VASP, SCAN single point with band energies (20 atoms, 32 k-points, bands at 71 k-points): 14 min on 16 vCPUs (AMD EPYC).", "Together these used 5.2 vCPU-hours."]}}